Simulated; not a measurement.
{"formula": "Hf2CoAs2", "space_group": "P6_3/mmc", "property": "orbital make-up of the electronic states", "method": {"name": "r²SCAN, with Löwdin's projections of the states", "program": "our DFT code", "known_error": "In our tests on 61 crystals, our DFT code and VASP agreed within 0.05 eV on a centre and 1 point on a share nine times in ten, but another choice of orbitals often changes a share by 10 to 60% of itself, and typically moves a centre by 0.1 eV, or by 0.3 for an early metal's d and 0.7 for a metal's p."}, "notes": ["Our DFT code projects the states on free atoms' orbitals, made orthogonal by Löwdin's method, and our own script averages over energy, so counts and shares are approximate.", "A shell's centre is the mean energy of the middle 80% of its filled states, over all its element's atoms, and its marks are the means around their 10% and 90% points. Its count includes its share of the bonds, so a formally empty shell has one too.", "Energies are from the Fermi level, and states are counted down to −12 eV, or −17 for Hf 5d, As 4s and As 4p. A shell may have gaps between its marks, so its centre is a mean and needn't be a level. Weight in a distant band can pull a mark far out, and the centre too.", "Densities of states are of both spins, and are converged to about 5%, except beside narrow peaks and in dips. Those at the Fermi level are averaged over about 0.1 eV, so beside a steep edge they take in its tail.", "The rest of the states lies in shells that aren't named, such as most elements' outer s, or in no orbital, as between the atoms. Most metals' empty p shells aren't projected on, so their neighbours' counts and shares take in part of that weight.", "These states are calculated without spin–orbit coupling, which would split Hf 5d.", "The remaining notes are on the crystal's structure and ground state.", "r²SCAN puts the magnetic metals Cr, Fe and Co too low in energy beside many of their compounds, so one that has been made can seem unstable, most of all where that element is among its competing phases.", "r²SCAN can give a metal moments that are too large, or that the real one lacks, and can choose the wrong order."], "caution": "The crystal's structure or ground state is in some doubt; see the notes after the results.", "structure": {"cell": {"a": 3.976, "c": 12.354}, "sites": [["Hf", "4f", "1/3", "2/3", 0.6167], ["Co", "2b", 0, 0, 0.25], ["As", "2a", 0, 0, 0], ["As", "2c", "1/3", "2/3", 0.25]], "relaxed_in": "r²SCAN", "starting_structure": "a calculated one from the Alexandria database"}, "values": {"filled_shells": {"Hf 5d": {"electrons_per_atom": 3.2, "centre_eV": -3.32, "lower_mark_eV": null, "upper_mark_eV": -0.6}, "Co 3d": {"electrons_per_atom": 7.9, "centre_eV": -2.17, "lower_mark_eV": -4.4, "upper_mark_eV": -0.9}, "As 4s": {"electrons_per_atom": 1.5, "centre_eV": -12.49, "lower_mark_eV": -13.4, "upper_mark_eV": -10.1}, "As 4p": {"electrons_per_atom": 3.8, "centre_eV": -4.65, "lower_mark_eV": -6.7, "upper_mark_eV": -2.2}}, "states_at_the_fermi_level_per_eV_per_atom": 0.26, "mean_states_per_eV_per_atom_in_ranges_from_the_fermi_level": {"−1.5 to 0 eV": 0.67, "−0.3 to 0 eV": 0.3, "0 to 0.3 eV": 0.23, "0 to 1.5 eV": 0.47}, "shares_at_the_fermi_level_percent": {"Hf 5d": 50, "Co 3d": 31, "As 4p": 9, "As 4s": 2, "the rest": 8}, "states_at_the_fermi_level_per_eV_per_atom_of_its_element": {"Hf 5d": 0.33, "Co 3d": 0.41, "As 4s": 0.013, "As 4p": 0.056}}, "ground_state": {"method": "r²SCAN", "program": "our DFT code", "energy_above_hull_meV_per_atom": 84, "magnetic_order": "ferromagnetic", "kind_of_order_is_decided_in_this_method": false}, "notes_on_the_results": {"notes": ["Part of Hf 5d lies far down, among the s bands, which pull its lower mark down to −8.9 eV, so that isn't given as a value.", "Within 1.5 eV of the Fermi level the density of states, per eV and atom and averaged over about 0.1 eV, is highest (1.38) at −1.30 eV. It stays above half of that from −1.48 to −0.68 eV. Within 1.5 eV of the Fermi level it is lowest (0.23) at +0.20 eV.", "The remaining notes are on the crystal's structure and ground state.", "The magnetic order is undecided, since the lowest states are too close to rank with confidence."]}, "run_times": {"this_property": ["Our DFT code, r²SCAN single point with density of states (10 atoms, 300 k-points, 2,166-point k-mesh for the density of states, spin-polarised): 36 s on 16 vCPUs (AMD EPYC)."]}}